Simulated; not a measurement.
{"formula": "ZnGa4Al7", "space_group": "P-3m1", "property": "Bader charges", "method": {"name": "r²SCAN, with Bader's analysis of the density", "program": "our DFT code", "known_error": "In our tests on over 100 crystals, our DFT code's and VASP's mean charges of an element differed by 0.01 e in the median, and by about 0.3 e at most, in perchlorates, where our DFT code's match a calculation with all the electrons."}, "notes": ["Sites are numbered by element in the order of the structure's list, and are given only where an element's atoms differ by 0.05 e or more.", "A Bader charge is not an oxidation state: in a salt it's usually smaller, and in an alloy it also counts how the atoms share the space.", "Our own script averages the atoms' charges, and gives any maximum of the density on a bond between two like atoms of a non-metal or metalloid to those atoms.", "Electrons between the atoms, as in an electride, count as an atom's unless the density has a maximum there."], "structure": {"cell": {"a": 2.856, "c": 27.479}, "sites": [["Zn", "1a", 0, 0, 0], ["Ga", "2d", "1/3", "2/3", 0.1637], ["Ga", "2d", "1/3", "2/3", 0.4154], ["Al", "1b", 0, 0, 0.5], ["Al", "2c", 0, 0, 0.2481], ["Al", "2d", "1/3", "2/3", 0.6691], ["Al", "2d", "1/3", "2/3", 0.9201]], "relaxed_in": "r²SCAN", "starting_structure": "a calculated one from the Alexandria database"}, "values": {"mean_charges_e": {"Zn": -0.43, "Ga": -0.45, "Al": 0.32}, "charges_of_unlike_sites_e": {"Al1": 0.4, "Al2": 0.24, "Al3": 0.22, "Al4": 0.45}, "mean_basin_volumes_Å3": {"Zn": 16.8, "Ga": 18.4, "Al": 14.8}}, "ground_state": {"method": "r²SCAN", "program": "our DFT code", "energy_above_hull_meV_per_atom": 69, "magnetic_order": "none"}, "run_times": {"this_property": ["Our DFT code, r²SCAN single point with Bader charges (12 atoms, 576 k-points): 29 s on 4 vCPUs (AMD EPYC)."]}}